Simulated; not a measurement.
{"formula": "V7Ga3", "space_group": "C2/m", "property": "plasma frequency and Fermi velocity", "method": {"name": "r²SCAN", "program": "The DFT code and BoltzTraP2 26.3.1", "known_error": "In our tests on 28 metals, its plasma frequencies missed the measured ones by 13% in the median and were mostly too high, most of all in the magnets Fe and FeSn, at 1.7 and 2.6 times the measured."}, "notes": ["BoltzTraP2 interpolated the bands from 198 irreducible k-points. The sums over the Fermi surface are at 300 K, without spin–orbit coupling. The plasma frequency is Drude's, unscreened. All electrons are taken to have one mean free path λ, which isn't calculated. Correlations that make electrons heavier are left out.", "These are the figures of the magnetic order that is given, and can change much with that order.", "The remaining notes are on the crystal's structure and ground state.", "r²SCAN can give a metal moments that are too large, or that the real one lacks, and can choose the wrong order.", "r²SCAN's large moments on V made several metals' volumes over 5% too large in our tests."], "values": {"plasma_frequency_eV": 1.53, "rms_fermi_velocity_1e5_m_per_s": 1.51, "resistivity_times_mean_free_path_1e-16_ohm_m2": 33.5, "lowest_plasma_frequency_eV": 1.06, "highest_plasma_frequency_eV": 1.77, "resistivity_times_mean_free_path_along_best_axis_1e-16_ohm_m2": 25.0, "resistivity_times_mean_free_path_along_worst_axis_1e-16_ohm_m2": 66.4}, "structure": {"cell": {"a": 13.172, "b": 4.225, "c": 5.285, "beta": 107.92}, "sites": [["V", "2a", 0, 0, 0], ["V", "4i", 0.1991, 0, 0.781], ["V", "4i", 0.3978, 0, 0.1086], ["V", "4i", 0.4005, 0, 0.6134], ["Ga", "2c", 0, 0, 0.5], ["Ga", "4i", 0.1999, 0, 0.2686]], "relaxed_in": "r²SCAN", "starting_structure": "a calculated one from the Alexandria database"}, "ground_state": {"method": "r²SCAN", "program": "dft", "energy_above_hull_meV_per_atom": 21, "magnetic_order": "antiferromagnetic"}, "notes_on_the_results": {"notes": ["The plasma frequency is 1.77 eV along b, 1.68 at 24° from [101] and 1.06 at 24° from [10−1], with a root mean square of 1.53. On their own k-mesh, these sums have 0.56 states per eV and atom at the Fermi level.", "The resistivity times λ is 25.0 × 10⁻¹⁶ Ω m² along b, 29.0 at 26° from [101] and 66.4 at 21° from [10−1], with a harmonic mean of 33.5."]}, "run_times": {"this_property": ["r²SCAN single point with band energies, 3 runs (20 atoms, 400 k-points, spin-polarised): from 42 s (bands at 85 k-points) to 1.7 min (bands at 320 k-points) on 16 vCPUs, summing to 3.9 min.", "BoltzTraP2, band interpolation and Boltzmann transport, 2 runs (20 atoms, 20 bands): 5 s (85 irreducible k-points) and 5 s (198 irreducible k-points) on 4 vCPUs (AMD EPYC).", "Together these used 63 vCPU-minutes."]}}